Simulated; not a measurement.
{"formula": "Rb5SiAs3", "space_group": "Pnma", "property": "Bader charges", "method": {"name": "r²SCAN+rVV10, with Bader's analysis of the density", "program": "our DFT code", "known_error": "In our tests on over 100 crystals, our DFT code's and VASP's mean charges of an element differed by 0.01 e in the median, and by about 0.3 e at most, in perchlorates, where our DFT code's match a calculation with all the electrons."}, "notes": ["Sites are numbered by element in the order of the structure's list, and are given only where an element's atoms differ by 0.05 e or more.", "A Bader charge is not an oxidation state: in a salt it's usually smaller, and in an alloy it also counts how the atoms share the space.", "Our own script averages the atoms' charges, and gives any maximum of the density on a bond between two like atoms of a non-metal or metalloid to those atoms."], "caution": "The crystal's structure or ground state is in some doubt; see the notes after the results.", "values": {"mean_charges_e": {"Rb": 0.73, "Si": 1.01, "As": -1.56}, "charges_of_unlike_sites_e": {"As1": -1.55, "As2": -1.61, "As3": -1.51}, "mean_basin_volumes_Å3": {"Rb": 29.4, "Si": 17.8, "As": 46.4}}, "structure": {"cell": {"a": 14.053, "b": 5.629, "c": 15.383}, "sites": [["Rb", "4c", 0.057, 0.25, 0.1529], ["Rb", "4c", 0.068, 0.25, 0.446], ["Rb", "4c", 0.1171, 0.25, 0.6827], ["Rb", "4c", 0.2834, 0.25, 0.2885], ["Rb", "4c", 0.3544, 0.25, 0.5449], ["Si", "4c", 0.2606, 0.25, 0.9254], ["As", "4c", 0.0993, 0.25, 0.9063], ["As", "4c", 0.3136, 0.25, 0.0659], ["As", "4c", 0.365, 0.25, 0.8097]], "relaxed_in": "r²SCAN+rVV10", "starting_structure": "a measured one from the Crystallography Open Database"}, "ground_state": {"method": "r²SCAN+rVV10", "program": "our DFT code", "energy_above_hull_meV_per_atom": 0, "magnetic_order": "none"}, "notes_on_the_results": {"notes": ["The remaining notes are on the crystal's structure and ground state.", "At its size, the gap in r²SCAN+rVV10 is typically 20 to 40% too narrow, by our tests, and can be under half the real one."]}, "run_times": {"this_property": ["Our DFT code, r²SCAN+rVV10 single point with Bader charges (36 atoms, 32 k-points): 51 s on 16 vCPUs (AMD EPYC)."]}}